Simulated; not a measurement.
{"formula": "Ti5VRu6", "space_group": "Immm", "property": "electric field gradients and quadrupole couplings", "method": {"name": "r²SCAN", "program": "dft", "known_error": "In our tests on 74 crystals, 83 quadrupole couplings of various elements lay typically 10% from the measured ones, and within 25% four times in five, though small ones can be far off."}, "caution": "Some of these results are doubtful; see the notes after them.", "structure": {"cell": {"a": 4.316, "b": 6.105, "c": 12.948}, "sites": [["Ti", "2a", 0, 0, 0], ["Ti", "4i", 0, 0, 0.3349], ["Ti", "4j", 0.5, 0, 0.1672], ["V", "2d", 0.5, 0, 0.5], ["Ru", "4h", 0, 0.2476, 0.5], ["Ru", "8l", 0, 0.2513, 0.1653]], "relaxed_in": "r²SCAN", "starting_structure": "a calculated one from the Alexandria database"}, "values": {"sites": null}, "ground_state": {"method": "r²SCAN", "program": "dft", "energy_above_hull_meV_per_atom": 8, "magnetic_order": "none"}, "notes_on_the_results": {"notes": ["The gradients are for atoms at rest. Vzz is the tensor's principal value of largest size, in 10²¹ V/m², and η its asymmetry. C_Q is the size of eQVzz/h, for ⁵¹V, which has spin 7/2 and Q = −52 mb (Stone, IAEA, INDC(NDS)-0833, 2021). A site's number counts its element's sites in the structure's order. None is given as a value, since a gradient at V didn't settle.", "The gradient at V didn't settle, since its Vzz of about −0.20 changes by 0.11 on a coarser mesh of k-points.", "Vzz at other sites: Ti1 −0.07, Ti2 −0.06, Ti3 −0.10, Ru1 −1.15, Ru2 −0.91. Vzz at Ti is unsure, since it changes much with the k-points.", "At another element's site that isn't called unsure, a coarser mesh of k-points may change the gradient by up to a quarter, or by 0.04 × 10²¹ V/m² where it is small."]}, "run_times": {"this_property": ["r²SCAN single point with electric field gradients, 2 runs (12 atoms): 12 s (540 k-points) and 17 s (1,125 k-points) on 16 vCPUs (AMD EPYC)."]}}